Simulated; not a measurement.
{"series": "Guests in place of Al at 0.0 and 4.3 Å in RhAl(110)", "what_changes": "the guest", "about": "These values are gathered from the members' own records, and the series may have further members that aren't given here. A pair of members is compared in the methods that have both. The methods disagree on it if two put it in opposite orders, each by more than any stated margin, and it's otherwise too close to tell if one is within that margin. Signs are counted likewise. A percentage is null where the mean size is within the margin. Agreement between methods doesn't show that they're right.", "quantities": [{"quantity": "the formation energy at the inner site, in eV", "methods_and_checks": ["Plane-wave PAW DFT in VASP 6.6.1, with its usual datasets at 450 eV. rev-vdW-DF2 made the structures, from the proposals of the learned potential PET-MAD. RPBE, BEEF-vdW and r²SCAN+rVV10 are single points on those, with all lengths scaled to each one's own lattice. The face is an ideal one, in a small cell with no other defect, and energies are electronic unless they say otherwise. The outer site is that element's outermost, and the inner one the deepest that was calculated on the same sublattice, each with its depth under the face's outermost atoms. B, C, N, O, P, S, the halogens, Ga, As, In and Sb are counted from their hydrides less H2, H from H2, Mn from its free atom, and the rest from their solids. Our check against measurements, mostly quoted ones, had only lone atoms in pure metals, with no halogen and only two on a lattice site. It added the interstitials' zero-point energies. For the deepest H's energy against the enthalpy of solution in the bulk, in 14 cases (H), rev-vdW-DF2 was off by a mean 0.11 eV (24% of their mean size), and by 21% in the changes between them, which met our mark. The first figure is 42% in RPBE, 52% in BEEF-vdW and 23% in r²SCAN+rVV10. For the face's state against the deepest, beside the enthalpy of segregation, in 15 cases (C, S, Si and H), rev-vdW-DF2 was off by a mean 0.29 eV (23% of their mean size), and by 56% in the changes between them, which missed our mark. The first figure is 25% in RPBE, 25% in BEEF-vdW and 30% in r²SCAN+rVV10. Those on a lattice site were off by 0.70 eV (50%) and 0.75 eV (79%), against measurements that we had marked beforehand as weak."], "members": [{"member": "H", "note": "At 0.0 Å the guest lies 1.6 Å off the site, at the side of the vacancy, whose own cost these energies include. At 4.3 Å the guest lies 1.1 Å off the site, at the side of the vacancy, whose own cost these energies include.", "rev-vdW-DF2": 2.84, "RPBE": 2.8, "BEEF-vdW": 2.93, "r²SCAN+rVV10": 2.99}, {"member": "B", "rev-vdW-DF2": 1.73, "RPBE": 1.98, "BEEF-vdW": 2.0, "r²SCAN+rVV10": 2.03}, {"member": "C", "note": "At 0.0 Å the guest lies 1.2 Å off the site, beside or over the vacancy, rather than in it. At 4.3 Å the guest lies 1.2 Å off the site, beside or over the vacancy, rather than in it. The state at 2.2 Å may be a magnet, as its test with spin gave no usable energy.", "rev-vdW-DF2": 6.27, "RPBE": 6.54, "BEEF-vdW": 6.46, "r²SCAN+rVV10": 6.87}, {"member": "N", "note": "At 0.0 Å the guest lies 1.4 Å off the site, beside or over the vacancy, rather than in it. At 4.3 Å the guest lies 1.5 Å off the site, beside or over the vacancy, rather than in it. The state at 0.0 Å isn't the lowest that was found. A structure with the guest over 2.4 Å from the site lies 0.34 eV lower, in rev-vdW-DF2 on the structures' mesh, and such structures weren't sought for themselves.", "rev-vdW-DF2": 5.68, "RPBE": 6.03, "BEEF-vdW": 5.85, "r²SCAN+rVV10": 6.17}, {"member": "O", "note": "At 0.0 Å the guest lies 1.7 Å off the site, beside or over the vacancy, rather than in it. At 4.3 Å the guest lies 1.4 Å off the site, beside or over the vacancy, rather than in it. The state at 0.0 Å isn't the lowest that was found. A structure with the guest over 2.4 Å from the site lies 0.11 eV lower, in rev-vdW-DF2 on the structures' mesh, and such structures weren't sought for themselves. The state at 2.2 Å isn't the lowest that was found. A structure with the guest over 2.4 Å from the site lies 2.27 eV lower, in rev-vdW-DF2 on the structures' mesh, and such structures weren't sought for themselves.", "rev-vdW-DF2": 5.19, "RPBE": 5.5, "BEEF-vdW": 5.23, "r²SCAN+rVV10": 5.53}, {"member": "F", "note": "At 0.0 Å the guest lies 1.8 Å off the site, beside or over the vacancy, rather than in it. The state at 0.0 Å isn't the lowest that was found. A structure with the guest over 2.4 Å from the site lies 1.00 eV lower, in rev-vdW-DF2 on the structures' mesh, and such structures weren't sought for themselves.", "rev-vdW-DF2": 4.95, "RPBE": 5.19, "BEEF-vdW": 4.8, "r²SCAN+rVV10": 5.29}, {"member": "Mg"}, {"member": "Si", "BEEF-vdW": 0.8}, {"member": "P", "rev-vdW-DF2": 1.76, "RPBE": 2.24, "BEEF-vdW": 2.0, "r²SCAN+rVV10": 2.14}, {"member": "S", "note": "At 0.0 Å the guest lies 1.3 Å off the site, beside or over the vacancy, rather than in it.", "rev-vdW-DF2": 3.65, "RPBE": 4.22, "BEEF-vdW": 3.93, "r²SCAN+rVV10": 4.34}, {"member": "Cl", "note": "At 0.0 Å the guest lies 1.8 Å off the site, beside or over the vacancy, rather than in it.", "rev-vdW-DF2": 5.85, "RPBE": 6.39, "BEEF-vdW": 6.03, "r²SCAN+rVV10": 6.64}, {"member": "Sc", "rev-vdW-DF2": 0.09}, {"member": "Ti"}, {"member": "Ni", "rev-vdW-DF2": 2.18, "RPBE": 2.1, "BEEF-vdW": 2.08, "r²SCAN+rVV10": 2.4}, {"member": "Cu", "note": "The state at 2.2 Å may be a magnet, as its test with spin gave no usable energy.", "rev-vdW-DF2": 1.84, "RPBE": 1.77, "BEEF-vdW": 1.74, "r²SCAN+rVV10": 1.96}, {"member": "Zn", "rev-vdW-DF2": 1.11, "RPBE": 1.09, "BEEF-vdW": 1.06, "r²SCAN+rVV10": 1.13}, {"member": "Ga", "RPBE": -0.3}, {"member": "Ge", "rev-vdW-DF2": 1.55, "RPBE": 1.57, "BEEF-vdW": 1.6, "r²SCAN+rVV10": 1.64}, {"member": "As", "rev-vdW-DF2": 1.77, "RPBE": 2.23, "BEEF-vdW": 1.93, "r²SCAN+rVV10": 2.17}, {"member": "Br", "note": "At 0.0 Å the guest lies 1.7 Å off the site, beside or over the vacancy, rather than in it.", "rev-vdW-DF2": 5.84, "RPBE": 6.4, "BEEF-vdW": 6.08, "r²SCAN+rVV10": 6.75}, {"member": "Nb", "rev-vdW-DF2": 1.79, "RPBE": 1.74, "BEEF-vdW": 1.85, "r²SCAN+rVV10": 1.95}, {"member": "Mo", "rev-vdW-DF2": 3.45, "RPBE": 3.37, "BEEF-vdW": 3.47, "r²SCAN+rVV10": 3.73}, {"member": "Rh", "rev-vdW-DF2": 3.09, "RPBE": 2.96, "BEEF-vdW": 2.95, "r²SCAN+rVV10": 3.37}, {"member": "Pd", "rev-vdW-DF2": 2.5, "RPBE": 2.41, "BEEF-vdW": 2.42, "r²SCAN+rVV10": 2.79}, {"member": "Ag", "rev-vdW-DF2": 2.76, "RPBE": 2.75, "BEEF-vdW": 2.76, "r²SCAN+rVV10": 3.02}, {"member": "In", "BEEF-vdW": -0.01, "r²SCAN+rVV10": -0.05}, {"member": "Sn", "rev-vdW-DF2": 2.11, "RPBE": 2.16, "BEEF-vdW": 2.14, "r²SCAN+rVV10": 2.22}, {"member": "Sb", "rev-vdW-DF2": 1.34, "RPBE": 1.75, "BEEF-vdW": 1.42, "r²SCAN+rVV10": 1.56}, {"member": "I", "note": "At 0.0 Å the guest lies 1.2 Å off the site, beside or over the vacancy, rather than in it.", "rev-vdW-DF2": 6.0, "RPBE": 6.53, "BEEF-vdW": 6.19, "r²SCAN+rVV10": 6.88}, {"member": "Ta", "rev-vdW-DF2": 1.5, "RPBE": 1.46, "BEEF-vdW": 1.57, "r²SCAN+rVV10": 1.65}, {"member": "W", "rev-vdW-DF2": 3.32, "RPBE": 3.25, "BEEF-vdW": 3.39, "r²SCAN+rVV10": 3.62}, {"member": "Ir", "rev-vdW-DF2": 3.66, "RPBE": 3.51, "BEEF-vdW": 3.52, "r²SCAN+rVV10": 3.97}, {"member": "Pt", "rev-vdW-DF2": 2.73, "RPBE": 2.59, "BEEF-vdW": 2.62, "r²SCAN+rVV10": 3.02}]}, {"quantity": "the energy at the outer site over that at the inner, in eV", "methods_and_checks": ["Plane-wave PAW DFT in VASP 6.6.1, with its usual datasets at 450 eV. rev-vdW-DF2 made the structures, from the proposals of the learned potential PET-MAD. RPBE, BEEF-vdW and r²SCAN+rVV10 are single points on those, with all lengths scaled to each one's own lattice. The face is an ideal one, in a small cell with no other defect, and energies are electronic unless they say otherwise. The outer site is that element's outermost, and the inner one the deepest that was calculated on the same sublattice, each with its depth under the face's outermost atoms. B, C, N, O, P, S, the halogens, Ga, As, In and Sb are counted from their hydrides less H2, H from H2, Mn from its free atom, and the rest from their solids. Our check against measurements, mostly quoted ones, had only lone atoms in pure metals, with no halogen and only two on a lattice site. It added the interstitials' zero-point energies. For the deepest H's energy against the enthalpy of solution in the bulk, in 14 cases (H), rev-vdW-DF2 was off by a mean 0.11 eV (24% of their mean size), and by 21% in the changes between them, which met our mark. The first figure is 42% in RPBE, 52% in BEEF-vdW and 23% in r²SCAN+rVV10. For the face's state against the deepest, beside the enthalpy of segregation, in 15 cases (C, S, Si and H), rev-vdW-DF2 was off by a mean 0.29 eV (23% of their mean size), and by 56% in the changes between them, which missed our mark. The first figure is 25% in RPBE, 25% in BEEF-vdW and 30% in r²SCAN+rVV10. Those on a lattice site were off by 0.70 eV (50%) and 0.75 eV (79%), against measurements that we had marked beforehand as weak."], "members": [{"member": "H", "note": "At 0.0 Å the guest lies 1.6 Å off the site, at the side of the vacancy, whose own cost these energies include. At 4.3 Å the guest lies 1.1 Å off the site, at the side of the vacancy, whose own cost these energies include.", "rev-vdW-DF2": -0.39, "RPBE": -0.47, "BEEF-vdW": -0.55, "r²SCAN+rVV10": -0.44}, {"member": "B", "rev-vdW-DF2": -0.16, "RPBE": -0.29, "r²SCAN+rVV10": -0.29}, {"member": "C", "note": "At 0.0 Å the guest lies 1.2 Å off the site, beside or over the vacancy, rather than in it. At 4.3 Å the guest lies 1.2 Å off the site, beside or over the vacancy, rather than in it. The state at 2.2 Å may be a magnet, as its test with spin gave no usable energy.", "rev-vdW-DF2": -0.95, "RPBE": -1.04, "BEEF-vdW": -1.11, "r²SCAN+rVV10": -1.16}, {"member": "N", "note": "At 0.0 Å the guest lies 1.4 Å off the site, beside or over the vacancy, rather than in it. At 4.3 Å the guest lies 1.5 Å off the site, beside or over the vacancy, rather than in it. The state at 0.0 Å isn't the lowest that was found. A structure with the guest over 2.4 Å from the site lies 0.34 eV lower, in rev-vdW-DF2 on the structures' mesh, and such structures weren't sought for themselves.", "rev-vdW-DF2": -1.21, "RPBE": -1.36, "BEEF-vdW": -1.42, "r²SCAN+rVV10": -1.37}, {"member": "O", "note": "At 0.0 Å the guest lies 1.7 Å off the site, beside or over the vacancy, rather than in it. At 4.3 Å the guest lies 1.4 Å off the site, beside or over the vacancy, rather than in it. The state at 0.0 Å isn't the lowest that was found. A structure with the guest over 2.4 Å from the site lies 0.11 eV lower, in rev-vdW-DF2 on the structures' mesh, and such structures weren't sought for themselves. The state at 2.2 Å isn't the lowest that was found. A structure with the guest over 2.4 Å from the site lies 2.27 eV lower, in rev-vdW-DF2 on the structures' mesh, and such structures weren't sought for themselves.", "rev-vdW-DF2": -2.2, "RPBE": -2.42, "BEEF-vdW": -2.46, "r²SCAN+rVV10": -2.44}, {"member": "F", "note": "At 0.0 Å the guest lies 1.8 Å off the site, beside or over the vacancy, rather than in it. The state at 0.0 Å isn't the lowest that was found. A structure with the guest over 2.4 Å from the site lies 1.00 eV lower, in rev-vdW-DF2 on the structures' mesh, and such structures weren't sought for themselves.", "rev-vdW-DF2": -2.13, "RPBE": -2.38, "BEEF-vdW": -2.25, "r²SCAN+rVV10": -2.4}, {"member": "Mg", "rev-vdW-DF2": -0.29, "RPBE": -0.29, "r²SCAN+rVV10": -0.27}, {"member": "Si", "rev-vdW-DF2": -0.45, "RPBE": -0.47, "BEEF-vdW": -0.47, "r²SCAN+rVV10": -0.53}, {"member": "P", "rev-vdW-DF2": -1.44, "RPBE": -1.48, "BEEF-vdW": -1.49, "r²SCAN+rVV10": -1.67}, {"member": "S", "note": "At 0.0 Å the guest lies 1.3 Å off the site, beside or over the vacancy, rather than in it.", "rev-vdW-DF2": -2.68, "RPBE": -2.93, "BEEF-vdW": -2.98, "r²SCAN+rVV10": -3.3}, {"member": "Cl", "note": "At 0.0 Å the guest lies 1.8 Å off the site, beside or over the vacancy, rather than in it.", "rev-vdW-DF2": -4.4, "RPBE": -4.74, "BEEF-vdW": -4.71, "r²SCAN+rVV10": -5.2}, {"member": "Sc", "RPBE": -0.49, "BEEF-vdW": -0.45, "r²SCAN+rVV10": -0.56}, {"member": "Ti", "rev-vdW-DF2": 0.16, "RPBE": 0.1, "BEEF-vdW": 0.1, "r²SCAN+rVV10": 0.09}, {"member": "Ni", "rev-vdW-DF2": 0.16, "RPBE": 0.01, "BEEF-vdW": 0.02, "r²SCAN+rVV10": 0.14}, {"member": "Cu", "note": "The state at 2.2 Å may be a magnet, as its test with spin gave no usable energy.", "rev-vdW-DF2": 0.08, "RPBE": -0.05, "BEEF-vdW": -0.06, "r²SCAN+rVV10": 0.09}, {"member": "Zn", "rev-vdW-DF2": -0.18, "RPBE": -0.26, "BEEF-vdW": -0.29}, {"member": "Ga", "rev-vdW-DF2": -0.53, "RPBE": -0.59, "BEEF-vdW": -0.61}, {"member": "Ge", "rev-vdW-DF2": -1.19, "RPBE": -1.2, "BEEF-vdW": -1.24, "r²SCAN+rVV10": -1.24}, {"member": "As", "rev-vdW-DF2": -2.11, "RPBE": -2.13, "BEEF-vdW": -2.17, "r²SCAN+rVV10": -2.35}, {"member": "Br", "note": "At 0.0 Å the guest lies 1.7 Å off the site, beside or over the vacancy, rather than in it.", "rev-vdW-DF2": -4.79, "RPBE": -5.06, "BEEF-vdW": -5.1, "r²SCAN+rVV10": -5.68}, {"member": "Nb", "rev-vdW-DF2": -0.28, "RPBE": -0.3, "BEEF-vdW": -0.3, "r²SCAN+rVV10": -0.44}, {"member": "Mo", "rev-vdW-DF2": -0.49, "RPBE": -0.53, "BEEF-vdW": -0.53, "r²SCAN+rVV10": -0.66}, {"member": "Rh", "rev-vdW-DF2": -0.46, "RPBE": -0.6, "BEEF-vdW": -0.6, "r²SCAN+rVV10": -0.58}, {"member": "Pd", "rev-vdW-DF2": -0.55, "RPBE": -0.72, "BEEF-vdW": -0.73, "r²SCAN+rVV10": -0.68}, {"member": "Ag", "RPBE": -1.03, "BEEF-vdW": -1.05, "r²SCAN+rVV10": -0.95}, {"member": "In", "rev-vdW-DF2": -1.63, "RPBE": -1.67, "BEEF-vdW": -1.68, "r²SCAN+rVV10": -1.69}, {"member": "Sn", "rev-vdW-DF2": -2.15, "RPBE": -2.13, "BEEF-vdW": -2.16, "r²SCAN+rVV10": -2.26}, {"member": "Sb", "rev-vdW-DF2": -2.84, "RPBE": -2.8, "BEEF-vdW": -2.83, "r²SCAN+rVV10": -3.06}, {"member": "I", "note": "At 0.0 Å the guest lies 1.2 Å off the site, beside or over the vacancy, rather than in it.", "rev-vdW-DF2": -5.52, "RPBE": -5.52, "BEEF-vdW": -5.59, "r²SCAN+rVV10": -6.32}, {"member": "Ta", "RPBE": -0.13, "BEEF-vdW": -0.11, "r²SCAN+rVV10": -0.25}, {"member": "W", "rev-vdW-DF2": -0.28, "RPBE": -0.29, "BEEF-vdW": -0.28, "r²SCAN+rVV10": -0.41}, {"member": "Ir", "rev-vdW-DF2": -0.63, "BEEF-vdW": -0.73, "r²SCAN+rVV10": -0.8}, {"member": "Pt", "rev-vdW-DF2": -0.76, "RPBE": -0.9, "BEEF-vdW": -0.9, "r²SCAN+rVV10": -0.94}]}]}